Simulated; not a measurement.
{"formula": "CrB", "space_group": "Cmcm", "property": "a structure, formation energy and energy above competing phases from up to four learned potentials", "method": {"name": "a look by learned potentials, starting from the crystal as relaxed in r²SCAN", "program": "UPET 0.3.1; MACE 0.3.16; ASE 3.30", "run_in": "the learned potential PET-OMATPES", "as_run": ["Learned potentials relaxed the crystal again, with its symmetry kept, so the structure and all values here come from their relaxations and not from DFT's. They give no moments and no gap. This is PET-OMATPES's structure."], "in_general": "Up to four learned potentials, and not DFT, relax the crystal, its elements and its likeliest competing phases: PET-MAD 1.6 and PET-OMATPES, which learned r²SCAN, and PET-OMat and MACE-MPA-0, which learned PBE. The first that suits it gives the values. None has dispersion or tells magnetic orders apart. For nine in ten dense, nonmagnetic crystals, volume was within 1% of r²SCAN's, and energy above competing phases within 25 meV per atom. ASE relaxes each structure, and our own scripts compare their energies. A gas is taken as a solid, with a fixed correction to r²SCAN's gas in the potentials that learned that functional.", "caveats": ["In our tests against r²SCAN, PET-OMATPES's formation energies were typically 0.2 eV too low for each Cr (with a scatter of 0.15)."]}, "notes": ["potential | learned from | space group | volume (Å³ per atom) | formation energy (eV per atom) | height above the lowest mixture (meV per atom) | height above the formula's lowest other listed structure (meV per atom)", "In our tests against r²SCAN, PET-OMATPES's formation energies were typically 0.2 eV too low for each Cr (with a scatter of 0.15).", "Fixed settings of the potentials' relaxations of a crystal and its competing phases, unless a run says otherwise: BFGS moves the atoms and the cell together, in steps of up to 0.15 Å, until the forces are under 0.003 eV/Å or ten energies in a row lie within 0.04 meV per atom. It stops after 300 steps, or fewer in a cell of over 20 atoms, and has then settled only if its energy moved by under 2 meV per atom in the last fifth of those steps."], "structure": {"cell": {"a": 2.905, "b": 7.815, "c": 2.912}, "sites": [["Cr", "4c", 0, 0.1453, 0.25], ["B", "4c", 0, 0.4351, 0.25]], "relaxed_in": "r²SCAN", "starting_structure": "a measured one from the Crystallography Open Database"}, "values": {"volume_in_a_learned_potential_at_its_own_relaxed_structure_in_Å³_per_atom": 8.21, "formation_energy_in_a_learned_potential_at_its_own_relaxed_structures_in_eV_per_atom": -0.538, "energy_above_competing_phases_in_a_learned_potential_at_its_own_relaxed_structures_in_meV_per_atom": -52}, "notes_on_the_results": {"notes": ["Learned potentials relaxed the crystal again, with its symmetry kept, so the structure and all values here come from their relaxations and not from DFT's. They give no moments and no gap. This is PET-OMATPES's structure.", "Relaxed CrB: space group Cmcm, 4 atoms in the primitive cell, 8.21 Å³ per atom, 6.35 g/cm³", "{\"group\": \"Cmcm\", \"cell\": {\"a\": 2.902, \"b\": 7.796, \"c\": 2.903}, \"sites\": [[\"Cr\", \"4c\", 0, 0.1453, 0.25], [\"B\", \"4c\", 0, 0.4346, 0.25]]}", "Neighbours: Cr has 7 B (4 at 2.14, 2 at 2.19 and 1 at 2.26 Å) and 10 Cr (4 at 2.62, 2 at 2.69 and 4 at 2.90 Å). B has 2 B at 1.77 Å (110° apart) and 7 Cr (4 at 2.14, 2 at 2.19 and 1 at 2.26 Å).", "PET-OMATPES | r²SCAN | Cmcm | 8.21 | −0.538 | −52 | −2", "PET-OMat | PBE | Cmcm | 8.33 | −0.531 | −54 | 0", "MACE-MPA-0 | PBE | Cmcm | 8.25 | −0.553 | −69 | −8", "Each potential's energies are on its own scale. It relaxed the elements too, and the listed phases that were likeliest to compete: 4 compounds of other formulas and 2 other structures of this formula. In PET-OMATPES the energy above these competing phases is −52 meV per atom, which is the height above the mixture. The crystal lies within 5 meV per atom of the lowest other listed structure in that potential, which counts as a tie.", "PET-MAD is left out, since it learned from calculations without spin. Given the above, the following numbers count as no result, and can be far off. PET-MAD gave a volume of 8.18 Å³ per atom, a formation energy of −0.555 eV per atom, a height of −54 meV per atom above the lowest mixture and a height of −2 meV per atom above the formula's lowest other listed structure.", "In PET-OMATPES and MACE-MPA-0, the lowest mixture is 69% Cr₅B₆ (structure by analogy, space group Cmmm) and 31% Cr₃B₂ (structure by analogy, space group P4/mbm), by atoms. In PET-OMat and PET-MAD, it is 73% Cr₅B₆ (structure by analogy, space group Cmmm) and 27% Cr₅B₃ (from the Materials Project, space group I4/mcm), by atoms. In each potential, the formula's lowest other listed structure is CrB (from the Materials Project, space group I4_1/amd).", "Relaxing the crystal took 7 steps in PET-OMATPES (from PET-OMat's result), 8 steps in PET-OMat and 7 steps in MACE-MPA-0."]}, "run_times": {"this_calculation": ["The learned potentials MACE-MPA-0, PET-MAD, PET-OMat and PET-OMATPES, relaxation in each, 11 runs: from 16 s (4 atoms) to 28 s (10 atoms) on 4 vCPUs, summing to 4.3 min."]}}